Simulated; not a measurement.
{"formula": "NaBrO2", "space_group": "P2_1/c", "property": "orbital make-up of the electronic states", "method": {"name": "r²SCAN, with Löwdin's projections of the states", "program": "our DFT code", "known_error": "In our tests on 61 crystals, our DFT code and VASP agreed within 0.05 eV on a centre and 1 point on a share nine times in ten, but another choice of orbitals often changes a share by 10 to 60% of itself, and typically moves a centre by 0.1 eV, or by 0.3 for an early metal's d and 0.7 for a metal's p."}, "notes": ["Our DFT code projects the states on free atoms' orbitals, made orthogonal by Löwdin's method, and our own script averages over energy, so counts and shares are approximate.", "A shell's centre is the mean energy of the middle 80% of its filled states, over all its element's atoms, and its marks are the means around their 10% and 90% points. Its count includes its share of the bonds, so a formally empty shell has one too.", "What a shell has below the lowest energy that is counted, as in the 2s bands of N, O and F, is left out, so its count can be short.", "Energies are from the valence-band top, and states are counted down to −12 eV. A shell may have gaps between its marks, so its centre is a mean and needn't be a level. Weight in a distant band can pull a mark far out, and the centre too.", "The shares of the highest filled and the lowest empty state are means over any states that are degenerate with them. Those within 0.3 eV can differ, since a flatter band nearby can outweigh that state.", "The rest of the states lies in shells that aren't named, such as most elements' outer s, or in no orbital, as between the atoms. Most metals' empty p shells aren't projected on, so their neighbours' counts and shares take in part of that weight.", "These states are calculated without spin–orbit coupling, which would split Br 4p.", "The remaining notes are on the crystal's structure and ground state.", "The gap in r²SCAN is typically 20 to 30% too narrow, by our tests."], "caution": "The crystal's structure or ground state is in some doubt; see the notes after the results.", "values": {"filled_shells": {"Br 4p": {"electrons_per_atom": 3.6, "centre_eV": -4.92, "lower_mark_eV": -6.8, "upper_mark_eV": -0.3}, "O 2p": {"electrons_per_atom": 4.8, "centre_eV": -3.02, "lower_mark_eV": -6.4, "upper_mark_eV": -0.7}}, "shares_within_0.3_eV_of_the_valence_band_top_percent": {"O 2p": 62, "Br 4p": 35, "the rest": 2}, "shares_within_0.3_eV_of_the_conduction_band_bottom_percent": {"Br 4p": 42, "O 2p": 38, "the rest": 20}, "shares_of_the_highest_filled_state_percent": {"O 2p": 63, "Br 4p": 35, "the rest": 2}, "shares_of_the_lowest_empty_state_percent": {"Br 4p": 46, "O 2p": 36, "the rest": 18}}, "structure": {"cell": {"a": 4.334, "b": 11.197, "c": 6.324, "beta": 118.03}, "sites": [["Na", "4e", 0.1144, 0.1543, 0.1085], ["Br", "4e", 0.3721, 0.08, 0.701], ["O", "4e", 0.216, 0.5441, 0.7623], ["O", "4e", 0.4566, 0.1954, 0.9062]], "relaxed_in": "r²SCAN", "starting_structure": "a calculated one from the Materials Project"}, "ground_state": {"method": "r²SCAN", "program": "our DFT code", "energy_above_hull_meV_per_atom": 331, "magnetic_order": "none"}, "notes_on_the_results": {"notes": ["The remaining notes are on the crystal's structure and ground state.", "Learned potentials relaxed some other structures of this formula and put them higher, and DFT didn't calculate them, so one may still be lower."]}, "run_times": {"this_property": ["Our DFT code, r²SCAN single point with density of states (16 atoms, 90 k-points, 650-point k-mesh for the density of states): 22 s on 16 vCPUs (AMD EPYC)."]}}